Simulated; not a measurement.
{"formula": "Ag3Sn2Si3P6", "space_group": "I-43m", "property": "Bader charges", "method": {"name": "r²SCAN, with Bader's analysis of the density", "program": "our DFT code", "known_error": "In our tests on over 100 crystals, our DFT code's and VASP's mean charges of an element differed by 0.01 e in the median, and by about 0.3 e at most, in perchlorates, where our DFT code's match a calculation with all the electrons."}, "notes": ["A Bader charge is not an oxidation state: in a salt it's usually smaller, and in an alloy it also counts how the atoms share the space.", "Our own script averages the atoms' charges, and gives any maximum of the density on a bond between two like atoms of a non-metal or metalloid to those atoms.", "The values leave out spin–orbit coupling."], "caution": "The crystal's structure or ground state is in some doubt; see the notes after the results.", "structure": {"cell": {"a": 10.407}, "sites": [["Ag", "12e", 0.1966, 0, 0], ["Sn", "8c", 0.2053, 0.2053, 0.2053], ["Si", "12d", 0.25, 0.5, 0], ["P", "24g", 0.1257, 0.1257, 0.6266]], "relaxed_in": "r²SCAN", "starting_structure": "a measured one from the Crystallography Open Database"}, "values": {"mean_charges_e": {"Ag": 0.09, "Sn": 0.72, "Si": 2.06, "P": -1.31}, "mean_basin_volumes_Å3": {"Ag": 19.3, "Sn": 22.2, "Si": 8.9, "P": 25.5}}, "ground_state": {"method": "r²SCAN", "program": "our DFT code", "energy_above_hull_meV_per_atom": 0, "magnetic_order": "none"}, "notes_on_the_results": {"notes": ["The remaining notes are on the crystal's structure and ground state.", "In r²SCAN, a gap as narrow as this crystal's is often half the real one, or less."]}, "run_times": {"this_property": ["Our DFT code, r²SCAN single point with Bader charges (28 atoms, 4×4×4 k-mesh): 40 s on 4 vCPUs (AMD EPYC)."]}}